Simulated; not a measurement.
{"formula": "Na4Pd3IrO8", "space_group": "C2/m", "property": "band gap", "method": {"name": "HSE06, without phonons or spin–orbit coupling", "program": "The DFT code (and the DFT code for the ground state's spin–orbit coupling)", "known_error": "In our one test on a magnet of a 4d or 5d metal HSE06's gap was about 2 eV wider than the measured one, and in 44 magnetic insulators of 3d metals it missed by 0.7 eV on average."}, "notes": ["Whether the gap is direct is left open, since the calculated cell is nearly 2 copies of a smaller one, whose bands it folds together.", "HSE06 with spin–orbit coupling isn't set up here for magnets.", "Spin–orbit coupling, which is left out, may change this gap.", "An atomic sphere holds only a third to three quarters of a 4d or 5d ion's spin.", "The remaining notes are on the crystal's structure and ground state.", "The ground state's two gaps alone don't show whether spin–orbit coupling has inverted the bands.", "Without a U, r²SCAN can turn an insulating oxide or halide with moments into a metal.", "The magnetic orders were compared without spin–orbit coupling, which is strong on Ir, and can change which is lowest.", "r²SCAN can give a metal moments that are too large, or that the real one lacks, and can choose the wrong order."], "caution": "Some of these results are doubtful; see the notes after them.", "values": {"band_gap_eV": 1.19, "gap_type": null, "least_direct_gap_eV": null, "band_gap_with_spin_orbit_eV": null, "sizes_of_the_largest_moments_within_atomic_spheres_μB": {"Ir": 0.51}}, "structure": {"cell": {"a": 11.686, "b": 6.05, "c": 5.98, "beta": 115.54}, "sites": [["Na", "2a", 0, 0, 0], ["Na", "2b", 0, 0.5, 0], ["Na", "4f", 0.25, 0.25, 0.5], ["Pd", "2c", 0, 0, 0.5], ["Pd", "4e", 0.25, 0.25, 0], ["Ir", "2d", 0, 0.5, 0.5], ["O", "4i", 0.1908, 0, 0.7488], ["O", "4i", 0.319, 0, 0.2541], ["O", "8j", 0.0355, 0.2499, 0.3155]], "relaxed_in": "r²SCAN", "starting_structure": "a calculated one from the Alexandria database"}, "ground_state": {"method": "r²SCAN", "program": "The DFT code, and the DFT code for spin–orbit coupling, in r²SCAN's locally collinear form", "energy_above_hull_meV_per_atom": 58, "band_gap_eV": 0.0, "band_gap_with_spin_orbit_eV": 0.24, "magnetic_order": "ferromagnetic", "kind_of_order_is_decided_in_this_method": false}, "notes_on_the_results": {"notes": ["HSE06 can hold up moments and open a false gap in a compound of a 4d or 5d metal that is really a metal, as many ruthenates and molybdates are.", "The structure was relaxed as a metal's, since r²SCAN leaves it no gap.", "The remaining notes are on the crystal's structure and ground state.", "The magnetic order is undecided, since the lowest states are too close to rank with confidence.", "Spin–orbit coupling takes the ground state's largest spin moment from 0.44 to 0.18 μB.", "The run with the coupling has a gap of 0.24 eV, and the ground state has none without it, where one under 0.05 eV counts as none. The spins' common axis was held where it started, and another may be lower in energy.", "With spin–orbit coupling, Ir's spin density can point many ways within each atom, and r²SCAN has no unique form for that. The run with it takes the locally collinear form, which follows the spin's direction at each point. The gap and Ir's spin can depend strongly on that choice, and on the code. The projected form, which is the DFT code's default and takes only the spin along one axis, tends to give narrower gaps, and the multicollinear form wider ones. None is known to be the most accurate."]}, "run_times": {"this_property": ["HSE06 single point with band energies, 2 runs (16 atoms, 105 k-points, spin-polarised): 1.9 min (bands at 5 k-points) and 2.0 min (bands at 10 k-points) on 16 vCPUs."]}}